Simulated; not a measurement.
{"formula": "Fe2Cl3F", "space_group": "C2/m", "property": "orbital make-up of the electronic states", "method": {"name": "r²SCAN+U+rVV10 (U = 2.5 eV on Fe), with Löwdin's projections of the states", "program": "our DFT code", "known_error": "In our tests on eleven compounds of Cr to Ni, VASP's U, which acts on other orbitals than our DFT code's, gave the d states 1 to 9 points more of the valence edge, in one made the lowest empty state another band's, and moved the d states' centre up by up to 0.4 eV and the anion's p down by up to 0.6 in the five where those were compared, while another choice of orbitals often changes a share by 10 to 60% of itself."}, "notes": ["Our DFT code projects the states on free atoms' orbitals, made orthogonal by Löwdin's method, and our own script averages over energy, so counts and shares are approximate.", "A shell's centre is the mean energy of the middle 80% of its filled states, over all its element's atoms, and its marks are the means around their 10% and 90% points. Its count includes its share of the bonds, so a formally empty shell has one too.", "What a shell has below the lowest energy that is counted, as in the 2s bands of N, O and F, is left out, so its count can be short.", "Energies are from the valence-band top, and states are counted down to −12 eV. A shell may have gaps between its marks, so its centre is a mean and needn't be a level. Weight in a distant band can pull a mark far out, and the centre too.", "The U lowers the filled states of the shell that it acts on and raises the empty ones, so these figures depend on its size.", "The shares of the highest filled and the lowest empty state are means over any states that are degenerate with them. Those within 0.3 eV can differ, since a flatter band nearby can outweigh that state.", "The rest of the states lies in shells that aren't named, such as most elements' outer s, or in no orbital, as between the atoms. Most metals' empty p shells aren't projected on, so their neighbours' counts and shares take in part of that weight.", "The remaining notes are on the crystal's structure and ground state.", "In our tests on five chlorides and bromides, the gap in r²SCAN with a U was up to 1.5 eV too narrow. We have tested no fluoride, whose gap may be several eV too narrow.", "r²SCAN+U+rVV10 can choose the wrong magnetic order, or give one to a crystal that really has none."], "caution": "The crystal's structure or ground state is in some doubt; see the notes after the results.", "structure": {"cell": {"a": 15.588, "b": 3.539, "c": 11.551, "beta": 126.31}, "sites": [["Fe", "4i", 0.2238, 0, 0.3527], ["Fe", "4i", 0.274, 0, 0.8909], ["Cl", "4i", 0.1304, 0, 0.919], ["Cl", "4i", 0.146, 0, 0.4838], ["Cl", "4i", 0.3936, 0, 0.8176], ["F", "4i", 0.2852, 0, 0.2364]], "relaxed_in": "r²SCAN+U+rVV10 (U = 2.5 eV on Fe)", "starting_structure": "a calculated one from the Alexandria database"}, "values": {"filled_shells": {"Fe 3d": {"electrons_per_atom": 6.2, "centre_eV": -3.54, "lower_mark_eV": -5.7, "upper_mark_eV": -0.4}, "Cl 3p": {"electrons_per_atom": 5.6, "centre_eV": -2.95, "lower_mark_eV": -4.9, "upper_mark_eV": -1.2}, "F 2p": {"electrons_per_atom": 5.7, "centre_eV": -5.14, "lower_mark_eV": -6.6, "upper_mark_eV": -2.9}}, "shares_within_0.3_eV_of_the_valence_band_top_percent": {"Fe 3d": 87, "Cl 3p": 11, "the rest": 1}, "shares_within_0.3_eV_of_the_conduction_band_bottom_percent": {"Fe 3d": 94, "Cl 3p": 2, "F 2p": 1, "the rest": 3}, "shares_of_the_highest_filled_state_percent": {"Fe 3d": 85, "Cl 3p": 13, "F 2p": 1, "the rest": 1}, "shares_of_the_lowest_empty_state_percent": {"Fe 3d": 95, "Cl 3p": 1, "the rest": 4}}, "ground_state": {"method": "r²SCAN+U+rVV10", "program": "our DFT code", "energy_above_hull_meV_per_atom": 46, "magnetic_order": "antiferromagnetic"}, "notes_on_the_results": {"notes": ["The remaining notes are on the crystal's structure and ground state.", "The electrons with a U may settle in several states, and this is the lowest that a search found in this cell."]}, "run_times": {"this_property": ["Our DFT code, r²SCAN+U+rVV10 single point with density of states (24 atoms, 147 k-points, 1,024-point k-mesh for the density of states, spin-polarised): 5.1 min on 16 vCPUs (Intel Xeon)."]}}